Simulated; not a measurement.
{"formula": "SiC", "space_group": "F-43m", "property": "the electronic and static permittivities, Born charges and optical vibrations at Γ", "method": {"name": "a repeat of the dielectric response, starting from the crystal as relaxed in r²SCAN", "program": "VASP 6.6.1", "run_in": "r²SCAN", "the_first_calculation_was_run_in": "r²SCAN", "as_run": ["VASP calculated the response to a field from finite fields, and the vibrations at Γ from displacements in r²SCAN, for the crystal as our DFT code relaxed it."], "by_quantity": ["birefringence: r²SCAN, of the electrons alone, at long wavelengths; in size", "refractive index: r²SCAN, of the electrons alone, at long wavelengths"], "the_first_calculation_in_general": "Perturbation theory gives the electronic permittivity and, except in most magnets, the Born charges. Where it can't take the ground state's functional, another stands in. Harmonic vibrations give the ions' part. Against measurements, r²SCAN's electronic permittivity was typically 5% off (HSE06's 2%), at worst 31% high or 66% low, and the top frequency 3%. Across 120 crystals, r²SCAN's static permittivity was typically 4% off below 20, and 21% above. Our DFT code gives the electrons' response and force constants. A repeat uses VASP. Our own scripts take slopes where runs give only forces or Berry phases, impose symmetry and sum rules, find the modes, and apply Gonze and Lee's formulas.", "caveats": ["VASP's response to a field is on a fixed k-mesh, and unlike our DFT code's has no test of its own error."]}, "notes": ["VASP calculated the response to a field from finite fields, and the vibrations at Γ from displacements in r²SCAN, for the crystal as our DFT code relaxed it.", "VASP's response to a field is on a fixed k-mesh, and unlike our DFT code's has no test of its own error. We set its finite fields up to 2.5 times as strong as those from which VASP warns of tunnelling."], "structure": {"cell": {"a": 4.356}, "sites": [["Si", "4a", 0, 0, 0], ["C", "4c", 0.25, 0.25, 0.25]], "relaxed_in": "r²SCAN", "starting_structure": "a measured one from the Crystallography Open Database"}, "values": {"electronic_permittivity": 6.49, "static_permittivity": 9.7, "refractive_index": 2.547, "birefringence": 0, "lowest_optical_vibration_at_Γ_in_cm⁻¹": 797, "highest_vibration_at_Γ_without_the_longitudinal_shift_in_cm⁻¹": 797, "highest_vibration_at_Γ_with_the_longitudinal_shift_in_cm⁻¹": 976}, "notes_on_the_results": {"notes": ["Electronic permittivity ε∞, with the ions held: 6.49. Well below the gap and above the vibrations, the mean gives a refractive index of 2.547.", "Born charges in e, as means over directions: Si +2.70, C −2.70.", "Static permittivity, with the ions free and the cell held: 9.73. The ions' part comes from the vibration at 797 cm⁻¹, whose kinetic energy is 70% C and 30% Si.", "Optical vibrations at Γ, without the longitudinal shift, in cm⁻¹: 797* (×3). Those marked * are infrared-active. With the field that a long polar wave brings, the highest frequency in any direction is 976 cm⁻¹."]}, "run_times": {"this_calculation": ["VASP, r²SCAN finite-field permittivity and Born charges with their ground state (2 atoms, 9×9×9 k-mesh): 14 min on 16 vCPUs (AMD EPYC).", "VASP, r²SCAN forces in one displaced cell for Γ phonons, 2 runs (2 atoms, 432 k-points): 12 to 21 s each on 16 vCPUs.", "Together these used 3.8 vCPU-hours."]}}